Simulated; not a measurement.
{"formula": "YPdGe3", "space_group": "P2/m", "property": "relaxed structure and formation energy", "method": {"name": "r²SCAN", "program": "dft", "known_error": "On alloys and other crystals with few anions or none in our tests, it missed measured formation enthalpies by 0.05 eV per atom and volumes by 1.5% on average. Its competing phases and elements may have used any of our builds. Put on one zero, their energies agreed within 0.13 meV per atom in nine of ten, but about one magnetic run in fifty ended in another state."}, "notes": ["A learned potential took the relaxation's first steps, and DFT finished it. No distortion of lower symmetry was looked for, except any that an order of spins or orbitals brings, so the crystal may be unstable against one.", "The hull is built from a list of measured and predicted phases of these elements, in the same method. Most of those were relaxed by a learned potential and then loosely by DFT, which in a few left the potential's cell as it was.", "In our tests the cohesive energies of 22 transition metals missed by 0.4 eV per atom on average, and a compound carries its elements' errors in proportion.", "The states at the Fermi level are averaged over about 0.1 eV.", "A label such as Ge1 counts that element's sites, in the structure's order.", "The formation energy is relative to hcp Y (ferromagnetic in r²SCAN, unlike the real metal; the moments lower that metal by about 40 meV per Y atom), fcc Pd (ferromagnetic in r²SCAN, unlike the real metal; the moments lower that metal by about 10 meV per Pd atom) and diamond Ge."], "values": {"formation_energy_eV_per_atom": -0.6, "energy_above_hull_meV_per_atom": 46, "cohesive_energy_eV_per_atom": 4.57, "band_gap_eV": 0.0, "states_at_fermi_level_per_eV_per_atom": 0.26, "unenhanced_sommerfeld_coefficient_mJ_per_K2_per_mol_of_atoms": 0.61, "density_g_per_cm3": 7.02, "volume_Å3_per_atom": 19.55, "magnetic_order": "none", "dimensions_of_bonding": 3, "is_polar": false, "nearest_neighbours_Å": {"Pd–Ge": 2.41, "Ge–Ge": 2.47, "Y–Ge": 3.13}, "neighbours": {"Y": "10 Ge at 3.13 to 3.59 Å and 4 Pd (2 at 3.14 and 2 at 3.30 Å)", "Pd": "5 Ge at 2.41 to 2.56 Å and 4 Y (2 at 3.14 and 2 at 3.30 Å)", "Ge1": "3 Ge (1 at 2.47 and 2 at 2.69 Å), 2 Pd at 2.49 Å and 2 Y at 3.13 and 3.59 Å [2 more Ge at 3.27 Å]", "Ge2": "2 Pd at 2.43 and 2.56 Å, 3 Ge (1 at 2.47 and 2 at 2.69 Å) and 2 Y at 3.26 Å", "Ge3": "1 Pd at 2.41 Å, 2 Ge at 2.48 and 2.49 Å and 6 Y (4 at 3.18 and 2 at 3.19 Å)"}, "lowest_mixture_of_other_formulas": [{"formula": "Y2PdGe6", "space_group": "Cmce", "share_of_atoms": 0.6, "formation_energy_eV_per_atom": -0.611, "structure_is_by_analogy": true}, {"formula": "YPd2Ge2", "space_group": "I4/mmm", "share_of_atoms": 0.333, "formation_energy_eV_per_atom": -0.837, "structure_is_by_analogy": true}, {"formula": "Ge", "share_of_atoms": 0.067}], "energy_above_that_mixture_meV_per_atom": 46}, "structure": {"cell": {"a": 4.28, "b": 4.107, "c": 11.316, "beta": 100.7}, "sites": [["Y", "2m", 0.1722, 0, 0.3388], ["Pd", "2n", 0.355, 0.5, 0.7733], ["Ge", "2m", 0.4752, 0, 0.107], ["Ge", "2n", 0.0707, 0.5, 0.1107], ["Ge", "2n", 0.2789, 0.5, 0.5568]], "relaxed_in": "r²SCAN", "before_relaxation": {"source": "a calculated one from the Alexandria database", "space_group": "P2/m", "cell": {"a": 4.305, "b": 4.134, "c": 11.447, "beta": 100.66}, "sites": [["Y", "2m", 0.1706, 0, 0.338], ["Pd", "2n", 0.3589, 0.5, 0.772], ["Ge", "2m", 0.4735, 0, 0.1072], ["Ge", "2n", 0.0651, 0.5, 0.1111], ["Ge", "2n", 0.2791, 0.5, 0.5572]]}}, "notes_on_the_results": {"notes": ["Another structure of this formula, one built by analogy with a form of YNiGe₃, in space group Cmmm, lies 13 meV per atom above the crystal.", "No lower state came from starting with parallel or opposed spins."]}, "run_times": {"relaxation_and_ground_state": ["The learned potential PET-MAD, first guess at the structure, which DFT may not use (10 atoms): 11 s on 4 vCPUs (Intel Xeon).", "r²SCAN single point, 3 runs (10 atoms): from 8 s (168 k-points, light settings) to 14 s (50 k-points, spin-polarised) on 4 vCPUs (AMD EPYC), summing to 32 s.", "r²SCAN single point, 9 runs: from 6 s (10 atoms, 168 k-points, spin-polarised, light settings) to 22 s (20 atoms, 84 k-points, spin-polarised, light settings) on 16 vCPUs, summing to 1.8 min.", "r²SCAN relaxation (10 atoms, 210 k-points, 5 steps): 13 s on 16 vCPUs (AMD EPYC).", "r²SCAN single point with band energies (10 atoms, 240 k-points, bands at 333 k-points): 13 s on 16 vCPUs (AMD EPYC).", "Together these used 38 vCPU-minutes."]}}